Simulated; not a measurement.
{"series": "Splitting the dimer of B(NMe2)Z2, in the gas", "what_changes": "the ligand Z", "about": "These values are gathered from the members' own records, and the series may have further members that aren't given here. A pair of members is compared in the methods that have both. The methods disagree on it if two put it in opposite orders, each by more than any stated margin, and it's otherwise too close to tell if one is within that margin. Signs are counted likewise. A percentage is null where the mean size is within the margin. Agreement between methods doesn't show that they're right.", "quantities": [{"quantity": "the reaction's enthalpy at 298 K, in kJ/mol", "methods_and_checks": ["Single points, in Gaussian bases, on PBE0-D3(BJ) structures, with shared vibrational and spin–orbit terms. CCSD(T) is in a triple-zeta basis, with MP2's correction to quadruple zeta. A member may never have been made. The check that follows covers only the members that are marked as within it. On 20 measured enthalpies of splitting dimers (halides of Li, Na, K, Al, Ga, In, Sn and Fe, and Al2Me6), ωB97M-V is off by a mean of 5 kJ/mol (3.1%), and passes the marks that were set beforehand."], "members": [{"member": "BH2(NMe2) (Z = H)", "note": "The dimer is bridged by 2 NMe2.", "ωB97M-V": 80.6, "PBE0-D3(BJ)": 86.4, "r²SCAN-D4": 76.0, "ωB97M(2)": 82.8, "CCSD(T)": 83.5}, {"member": "BMe2(NMe2) (Z = Me)", "note": "The dimer is bridged by 2 NMe2.", "ωB97M-V": 49.4, "PBE0-D3(BJ)": 42.9, "r²SCAN-D4": 36.4, "ωB97M(2)": 52.1, "CCSD(T)": 56.6}, {"member": "BCl2(NMe2) (Z = Cl)", "note": "The dimer is bridged by 2 NMe2.", "ωB97M-V": 67.5, "PBE0-D3(BJ)": 59.4, "r²SCAN-D4": 47.6, "ωB97M(2)": 71.2, "CCSD(T)": 73.0}], "agreement": {"margin": 4.0, "all methods": {"on_each_member's_sign": {"agree": 3, "disagree": 0}, "on_each_pair's_order": {"agree": 3, "disagree": 0}}, "PBE0-D3(BJ) against ωB97M-V": {"on_each_member's_sign": {"agree": 3, "disagree": 0}, "on_each_pair's_order": {"agree": 3, "disagree": 0}, "mean_difference": -2.93, "mean_absolute_difference_as_percent_of_the_mean_size": 10.3, "mean_absolute_difference_in_changes_between_members_as_percent_of_their_mean_size": 44.6}, "r²SCAN-D4 against ωB97M-V": {"on_each_member's_sign": {"agree": 3, "disagree": 0}, "on_each_pair's_order": {"agree": 3, "disagree": 0}, "mean_difference": -12.5, "mean_absolute_difference_as_percent_of_the_mean_size": 19.0, "mean_absolute_difference_in_changes_between_members_as_percent_of_their_mean_size": 49.0}, "ωB97M(2) against ωB97M-V": {"on_each_member's_sign": {"agree": 3, "disagree": 0}, "on_each_pair's_order": {"agree": 3, "disagree": 0}, "mean_difference": 2.87, "mean_absolute_difference_as_percent_of_the_mean_size": 4.4, "mean_absolute_difference_in_changes_between_members_as_percent_of_their_mean_size": 4.8}, "CCSD(T) against ωB97M-V": {"on_each_member's_sign": {"agree": 3, "disagree": 0}, "on_each_pair's_order": {"agree": 3, "disagree": 0}, "mean_difference": 5.2, "mean_absolute_difference_as_percent_of_the_mean_size": 7.9, "mean_absolute_difference_in_changes_between_members_as_percent_of_their_mean_size": 13.8}}}]}